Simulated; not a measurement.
{"formula": "AgNbTeO6", "space_group": "P-31c", "property": "relaxed structure and formation energy", "method": {"name": "r²SCAN", "program": "dft", "known_error": "On oxides and halides in our tests, it missed measured formation enthalpies by 0.07 eV per atom and volumes by 1% on average. Its competing phases and elements may have used any of our builds. Put on one zero, their energies agreed within 0.13 meV per atom in nine of ten, but about one magnetic run in fifty ended in another state."}, "notes": ["A learned potential took the relaxation's first steps, and DFT finished it. No distortion of lower symmetry was looked for, except any that an order of spins or orbitals brings, so the crystal may be unstable against one.", "The values with spin–orbit coupling rest on a further run, with no atom moved. All the others leave it out.", "The hull is built from a list of measured and predicted phases of these elements, in the same method. Most of those were relaxed by a learned potential and then loosely by DFT, which in a few left the potential's cell as it was.", "In our tests the cohesive energies of 22 transition metals missed by 0.4 eV per atom on average, and a compound carries its elements' errors in proportion.", "The formation energy is relative to fcc Ag, bcc Nb, trigonal Te and O₂ molecules.", "Our list of phases has no other structure of this formula, so none was compared.", "r²SCAN puts Cu's and Ag's filled d levels too high, so such a compound's gap is typically 0.8 to 1.5 eV too narrow, and can close."], "values": {"formation_energy_eV_per_atom": -1.558, "energy_above_hull_meV_per_atom": 37, "cohesive_energy_eV_per_atom": 4.74, "band_gap_eV": 0.88, "gap_is_direct": false, "least_direct_gap_eV": 1.03, "density_g_per_cm3": 5.72, "volume_Å3_per_atom": 13.68, "magnetic_order": "none", "formation_energy_with_spin_orbit_eV_per_atom": -1.549, "band_gap_with_spin_orbit_eV": 0.85, "least_direct_gap_with_spin_orbit_eV": 0.98, "dimensions_of_bonding": 3, "is_polar": false, "nearest_neighbours_Å": {"Te–O": 1.93, "Nb–O": 2.0, "Ag–O": 2.5}, "neighbours": {"Ag": "6 O at 2.50 Å [AgO₆ octahedron]", "Nb": "6 O at 2.00 Å [NbO₆ octahedron, angles 76 to 97°]", "Te": "6 O at 1.93 Å [TeO₆ octahedron, angles 80 to 97°]", "O": "1 Te at 1.93 Å, 1 Nb at 2.00 Å (Te–O–Nb 102°) and 1 Ag at 2.50 Å"}, "shortest_distances_of_other_pairs_Å": {"Ag–Nb": 3.97}, "lowest_mixture_of_other_formulas": [{"formula": "Ag2Te2O7", "space_group": "Imma", "share_of_atoms": 0.611, "formation_energy_eV_per_atom": -0.772, "structure_is_from": "the Materials Project"}, {"formula": "Nb2O5", "space_group": "C2/c", "share_of_atoms": 0.389, "formation_energy_eV_per_atom": -2.889, "structure_is_from": "the Materials Project"}], "energy_above_that_mixture_meV_per_atom": 37}, "structure": {"cell": {"a": 5.298, "c": 10.131}, "sites": [["Ag", "2b", 0, 0, 0], ["Nb", "2c", "1/3", "2/3", 0.25], ["Te", "2d", "2/3", "1/3", 0.25], ["O", "12i", 0.0096, 0.3876, 0.6441]], "relaxed_in": "r²SCAN", "before_relaxation": {"source": "a calculated one from the Alexandria database", "space_group": "P-31c", "cell": {"a": 5.373, "c": 10.394}, "sites": [["Ag", "2b", 0, 0, 0], ["Nb", "2c", "1/3", "2/3", 0.25], ["Te", "2d", "2/3", "1/3", 0.25], ["O", "12i", 0.0094, 0.3873, 0.645]]}}, "notes_on_the_results": {"notes": ["Through its 6 O, Ag shares corners with 6 Nb and 6 Te. Through its 6 O, Nb shares edges with 3 Te, and corners with 6 Ag. Through its 6 O, Te shares edges with 3 Nb, and corners with 6 Ag.", "No moments survive from a start with parallel spins.", "The band gap is indirect, from M to Γ. The least direct gap lies at Γ."]}, "run_times": {"relaxation_and_ground_state": ["The learned potential PET-MAD, first guess at the structure, which DFT may not use (18 atoms): 11 s on 4 vCPUs (AMD EPYC).", "r²SCAN single point, 4 runs (18 atoms): from 9 s (75 k-points) to 19 s (196 k-points) on 4 vCPUs (AMD EPYC), summing to 61 s.", "r²SCAN relaxation (18 atoms, 75 k-points, 8 steps): 16 s on 16 vCPUs (AMD EPYC).", "r²SCAN single point with band energies (18 atoms, 108 k-points, bands at 73 k-points): 9 s on 16 vCPUs (AMD EPYC).", "r²SCAN single point with band energies (18 atoms, 108 k-points, bands at 9 k-points): 14 s on 4 vCPUs (AMD EPYC).", "r²SCAN+SOC single point with band energies (18 atoms, 75 k-points, bands at 10 k-points): 12 s on 16 vCPUs (AMD EPYC).", "Together these used 16 vCPU-minutes."]}}